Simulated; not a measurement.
{"formula": "C7H7Ag2BrO8S", "space_group": "P-1", "property": "electric field gradients and quadrupole couplings", "method": {"name": "r²SCAN+rVV10", "program": "dft", "known_error": "In our tests on 74 crystals, 83 quadrupole couplings of various elements lay typically 10% from the measured ones, and within 25% four times in five, though small ones can be far off."}, "notes": ["The gradients are for atoms at rest. Vzz is the tensor's principal value of largest size. A coupling is the size of eQVzz/h, for the isotope's tabulated quadrupole moment Q (Stone, IAEA, INDC(NDS)-0833, 2021). A site's number counts its element's sites in the structure's order.", "Our tests had no ²H. Where water or a CH₃, NH₃ or NH₄ group turns, a measured coupling is an average, and can be far smaller.", "The remaining notes are on the crystal's structure and ground state.", "r²SCAN+rVV10 puts Cu's and Ag's filled d levels too high, so such a compound's gap is typically 0.8 to 1.5 eV too narrow, and can close."], "caution": "Some of these results are doubtful; see the notes after them.", "structure": {"cell": {"a": 6.47, "b": 9.288, "c": 10.101, "alpha": 82.81, "beta": 74.65, "gamma": 87.8}, "sites": [["Ag", "2i", 0.0335, 0.356, 0.4677], ["Ag", "2i", 0.347, -0.0248, 0.8579], ["H", "2i", 0.0599, 0.5998, 0.0991], ["H", "2i", 0.1849, 0.0574, 0.3782], ["H", "2i", 0.1871, 0.0775, 0.5268], ["H", "2i", 0.2807, 0.8034, 0.6563], ["H", "2i", 0.399, 0.2468, 0.6383], ["H", "2i", 0.4949, 0.8893, 0.611], ["H", "2i", 0.4705, 0.6775, 0.7665], ["C", "2i", 0.1883, 0.5825, 0.1499], ["C", "2i", 0.2536, 0.6962, 0.2054], ["C", "2i", 0.2887, 0.4483, 0.1608], ["C", "2i", 0.3104, 0.4839, 0.6437], ["C", "2i", 0.4207, 0.6789, 0.2711], ["C", "2i", 0.4519, 0.4273, 0.2262], ["C", "2i", 0.4812, 0.459, 0.7172], ["O", "2i", 0.0416, 0.1507, 0.8768], ["O", "2i", 0.0661, 0.9188, 0.3208], ["O", "2i", 0.2294, 0.6088, 0.6312], ["O", "2i", 0.2572, 0.3744, 0.5956], ["O", "2i", 0.235, 0.1235, 0.4317], ["O", "2i", 0.3073, 0.9601, 0.091], ["O", "2i", 0.3395, 0.8988, 0.6542], ["O", "2i", 0.5175, 0.2074, 0.6803], ["S", "2i", 0.134, 0.8689, 0.1841], ["Br", "2i", 0.2013, 0.2926, 0.0845]], "relaxed_in": "r²SCAN+rVV10", "starting_structure": "a measured one from the Crystallography Open Database"}, "values": {"sites": {"Ag1": {"Vzz_1e21_V_per_m2": -12.6, "asymmetry": 0.89}, "Ag2": {"Vzz_1e21_V_per_m2": -10.2, "asymmetry": 0.54}, "H1": {"Vzz_1e21_V_per_m2": 2.78, "asymmetry": 0.05, "isotope": "2H", "quadrupole_coupling_size_MHz": 0.192, "highest_NQR_line_MHz": 0.146}, "H2": {"Vzz_1e21_V_per_m2": 3.38, "asymmetry": 0.11, "isotope": "2H", "quadrupole_coupling_size_MHz": 0.234, "highest_NQR_line_MHz": 0.182}, "H3": {"Vzz_1e21_V_per_m2": 3.74, "asymmetry": 0.13, "isotope": "2H", "quadrupole_coupling_size_MHz": 0.258, "highest_NQR_line_MHz": 0.202}, "H4": {"Vzz_1e21_V_per_m2": 3.77, "asymmetry": 0.08, "isotope": "2H", "quadrupole_coupling_size_MHz": 0.261, "highest_NQR_line_MHz": 0.201}, "H5": {"Vzz_1e21_V_per_m2": 2.47, "asymmetry": 0.22, "isotope": "2H", "quadrupole_coupling_size_MHz": 0.171, "highest_NQR_line_MHz": 0.137}, "H6": {"Vzz_1e21_V_per_m2": 3.02, "asymmetry": 0.12, "isotope": "2H", "quadrupole_coupling_size_MHz": 0.209, "highest_NQR_line_MHz": 0.163}, "H7": {"Vzz_1e21_V_per_m2": 2.87, "asymmetry": 0.06, "isotope": "2H", "quadrupole_coupling_size_MHz": 0.198, "highest_NQR_line_MHz": 0.151}, "C1": {"Vzz_1e21_V_per_m2": 3.15, "asymmetry": 0.26}, "C2": {"Vzz_1e21_V_per_m2": -1.5, "asymmetry": 0.12}, "C3": {"Vzz_1e21_V_per_m2": -2.91, "asymmetry": 0.74}, "C4": {"Vzz_1e21_V_per_m2": 3.39, "asymmetry": 0.45}, "C5": {"Vzz_1e21_V_per_m2": -3.03, "asymmetry": 0.35}, "C6": {"Vzz_1e21_V_per_m2": 3.16, "asymmetry": 0.15}, "C7": {"Vzz_1e21_V_per_m2": 1.08, "asymmetry": 0.92}, "O1": {"Vzz_1e21_V_per_m2": 12.1, "asymmetry": 0.2, "isotope": "17O", "quadrupole_coupling_size_MHz": 7.47, "highest_NQR_line_MHz": 2.22}, "O2": {"Vzz_1e21_V_per_m2": 12.5, "asymmetry": 0.13, "isotope": "17O", "quadrupole_coupling_size_MHz": 7.75, "highest_NQR_line_MHz": 2.32}, "O3": {"Vzz_1e21_V_per_m2": 10.4, "asymmetry": 0.95, "isotope": "17O", "quadrupole_coupling_size_MHz": 6.44, "highest_NQR_line_MHz": 1.72}, "O4": {"Vzz_1e21_V_per_m2": 10.7, "asymmetry": 0.81, "isotope": "17O", "quadrupole_coupling_size_MHz": 6.63, "highest_NQR_line_MHz": 1.81}, "O5": {"Vzz_1e21_V_per_m2": -11.9, "asymmetry": 0.9, "isotope": "17O", "quadrupole_coupling_size_MHz": 7.34, "highest_NQR_line_MHz": 1.97}, "O6": {"Vzz_1e21_V_per_m2": 12.2, "asymmetry": 0.21, "isotope": "17O", "quadrupole_coupling_size_MHz": 7.57, "highest_NQR_line_MHz": 2.25}, "O7": {"Vzz_1e21_V_per_m2": -11.5, "asymmetry": 0.92, "isotope": "17O", "quadrupole_coupling_size_MHz": 7.15, "highest_NQR_line_MHz": 1.91}, "O8": {"Vzz_1e21_V_per_m2": 13.6, "asymmetry": 0.49, "isotope": "17O", "quadrupole_coupling_size_MHz": 8.44, "highest_NQR_line_MHz": 2.43}, "S": {"Vzz_1e21_V_per_m2": 0.88, "asymmetry": 0.6, "isotope": "33S", "quadrupole_coupling_size_MHz": 1.48, "highest_NQR_line_MHz": 0.782}, "Br": {"Vzz_1e21_V_per_m2": 76.3, "asymmetry": 0.09, "Vzz_axis": "towards a neighbouring C", "isotope": "79Br", "quadrupole_coupling_size_MHz": 569, "highest_NQR_line_MHz": 285}}}, "ground_state": {"method": "r²SCAN+rVV10", "program": "dft", "energy_above_hull_meV_per_atom": 210, "magnetic_order": "none"}, "notes_on_the_results": {"notes": ["By Löwdin's projections, Br's p orbital along the axis of Vzz holds 1.17 electrons, and the two across it 1.94 each on average. These counts move charge from anions to cations, so they compare only between sites with like neighbours, and to about 0.03 electron. In our tests such counts followed large changes of a gradient, but not always those of about 10%.", "Where the asymmetry is near 1, Vzz's sign and axis say little.", "The remaining notes are on the crystal's structure and ground state.", "Its volume ends 5% smaller than in the measured structure from which it began. The calculation leaves out thermal and zero-point expansion."]}, "run_times": {"this_property": ["r²SCAN+rVV10 single point with electric field gradients (52 atoms, 72 k-points): 29 s on 16 vCPUs (AMD EPYC).", "r²SCAN+rVV10 single point (52 atoms, 72 k-points): 42 s on 16 vCPUs (AMD EPYC).", "Together these used 19 vCPU-minutes."]}}